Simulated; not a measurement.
{"formula": "C4H10CuIN2", "space_group": "C2/m", "property": "orbital make-up of the electronic states", "method": {"name": "r²SCAN+rVV10, with Löwdin's projections of the states", "program": "our DFT code", "known_error": "In our tests on 61 crystals, our DFT code and VASP agreed within 0.05 eV on a centre and 1 point on a share nine times in ten, but another choice of orbitals often changes a share by 10 to 60% of itself, and typically moves a centre by 0.1 eV, or by 0.3 for an early metal's d and 0.7 for a metal's p."}, "notes": ["Our DFT code projects the states on free atoms' orbitals, made orthogonal by Löwdin's method, and our own script averages over energy, so counts and shares are approximate.", "A shell's centre is the mean energy of the middle 80% of its filled states, over all its element's atoms, and its marks are the means around their 10% and 90% points. Its count includes its share of the bonds, so a formally empty shell has one too.", "What a shell has below the lowest energy that is counted, as in the 2s bands of N, O and F, is left out, so its count can be short.", "Energies are from the valence-band top, and states are counted down to −12 eV. A shell may have gaps between its marks, so its centre is a mean and needn't be a level. Weight in a distant band can pull a mark far out, and the centre too.", "The shares of the highest filled and the lowest empty state are means over any states that are degenerate with them. Those within 0.3 eV can differ, since a flatter band nearby can outweigh that state.", "These states are calculated without spin–orbit coupling, which would split I 5p.", "The remaining notes are on the crystal's structure and ground state.", "r²SCAN binds monovalent Cu in halides too weakly against divalent Cu and the metal, by 0.3 to 0.5 eV for each Cu atom in our tests against measurement. So it makes the real CuCl, CuBr and CuI unstable, and halides with less Cu too stable.", "r²SCAN+rVV10 puts Cu's and Ag's filled d levels too high, so such a compound's gap is typically 0.6 to 1.1 eV too narrow, and can close."], "caution": "Some of these results are doubtful; see the notes after them.", "values": {"filled_shells": {"N 2p": {"electrons_per_atom": 3.4, "centre_eV": -6.37, "lower_mark_eV": -9.5, "upper_mark_eV": -2.5}, "H 1s": {"electrons_per_atom": 0.6, "centre_eV": -6.66, "lower_mark_eV": -9.2, "upper_mark_eV": -4.9}, "Cu 3d": {"electrons_per_atom": 9.8, "centre_eV": -1.19, "lower_mark_eV": -3.1, "upper_mark_eV": -0.4}, "C 2p": {"electrons_per_atom": 2.7, "centre_eV": -7.09, "lower_mark_eV": -9.2, "upper_mark_eV": -4.7}, "I 5p": {"electrons_per_atom": 5.6, "centre_eV": -3.19, "lower_mark_eV": -4.4, "upper_mark_eV": -1.3}}, "shares_within_0.3_eV_of_the_valence_band_top_percent": {"Cu 3d": 77, "N 2p": 14, "C 2p": 3, "H 1s": 1, "the rest": 5}, "shares_within_0.3_eV_of_the_conduction_band_bottom_percent": {"H 1s": 24, "C 2p": 9, "I 5p": 7, "N 2p": 2, "Cu 3d": 1, "the rest": 58}, "shares_of_the_highest_filled_state_percent": {"Cu 3d": 71, "N 2p": 18, "C 2p": 4, "H 1s": 1, "the rest": 6}, "shares_of_the_lowest_empty_state_percent": {"H 1s": 25, "C 2p": 9, "I 5p": 6, "N 2p": 1, "Cu 3d": 1, "the rest": 58}}, "structure": {"cell": {"a": 9.964, "b": 12.079, "c": 6.693, "beta": 120.22}, "sites": [["N", "8j", 0.1731, 0.1405, 0.4323], ["H", "8j", 0.028, 0.2346, 0.7681], ["H", "8j", 0.1003, 0.419, 0.3502], ["H", "8j", 0.1208, 0.25, 0.1645], ["H", "8j", 0.1302, 0.3448, 0.5964], ["H", "8j", 0.1481, 0.1277, 0.5612], ["Cu", "4i", 0.0873, 0, 0.2197], ["C", "8j", 0.0977, 0.2432, 0.3075], ["C", "8j", 0.157, 0.3465, 0.4568], ["I", "4i", 0.2163, 0, 0.9607]], "relaxed_in": "r²SCAN+rVV10", "starting_structure": "a measured one from the Crystallography Open Database"}, "ground_state": {"method": "r²SCAN+rVV10", "program": "our DFT code", "energy_above_hull_meV_per_atom": 132, "magnetic_order": "none"}, "notes_on_the_results": {"notes": ["The rest of the states lies in shells that aren't named, such as most elements' outer s, or in no orbital, as between the atoms. At the conduction-band bottom it is so large that the named shells are a poor description. Most metals' empty p shells aren't projected on, so their neighbours' counts and shares take in part of that weight.", "The remaining notes are on the crystal's structure and ground state.", "Its volume ends 6% smaller than in the measured structure from which it began. The calculation leaves out thermal and zero-point expansion."]}, "run_times": {"this_property": ["Our DFT code, r²SCAN+rVV10 single point with density of states (36 atoms, 80 k-points, 640-point k-mesh for the density of states): 67 s on 16 vCPUs (AMD EPYC)."]}}